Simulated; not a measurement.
{"formula": "HgCr2Se4", "space_group": "Fd-3m", "property": "sound speeds, the Debye temperature, and rough estimates of the thermal conductivity", "method": {"name": "Christoffel's equation for sound, starting from the crystal as relaxed in rev-vdW-DF2", "program": "VASP 6.6.1", "run_in": "rev-vdW-DF2", "by_quantity": ["Debye temperature, longitudinal speed of sound, transverse speed of sound: rev-vdW-DF2, from the elastic constants"], "in_general": "The elastic constants, from strained cells in the ground state's own method, give the speeds and the Debye temperature. Cahill's model gives the conductivity of a glass, and Slack's formula a rough one for the crystal, with no scattering calculated and the anharmonicity guessed from Poisson's ratio. In our test on 51 measured crystals, with r²SCAN's elastic constants, Slack's was typically off by a factor of 2.6, either way. The ground state's own program gives the stresses. Our own scripts fit the elastic constants to them, and apply the published formulas.", "caveats": ["The ground state's runs didn't search the filling of the open d or f shell, so a state of lower energy, perhaps with a gap, may have been missed."]}, "structure": {"origin_choice": 2, "cell": {"a": 10.818}, "sites": [["Hg", "8a", 0.125, 0.125, 0.125], ["Cr", "16d", 0.5, 0.5, 0.5], ["Se", "32e", 0.2661, 0.2661, 0.2661]], "relaxed_in": "rev-vdW-DF2", "starting_structure": "a calculated one from the Materials Project"}, "values": {"longitudinal_sound_speed_of_a_polycrystal_in_km/s": 3.9, "shear_sound_speed_of_a_polycrystal_in_km/s": 1.86, "Debye_mean_of_the_sound_speeds_in_km/s": 2.08, "highest_sound_speed_in_any_direction_in_km/s": 4.11, "lowest_sound_speed_in_any_direction_in_km/s": 1.48, "acoustic_impedance_of_a_polycrystal_in_MRayl": 25.4, "Debye_temperature_from_the_elastic_constants_in_K": 219, "least_lattice_thermal_conductivity_at_300_K_by_Cahill's_model_in_W/(m_K)": 0.51, "lattice_thermal_conductivity_at_300_K_by_Slack's_formula_in_W/(m_K)": null}, "notes_on_the_results": {"notes": ["Sound, from the elastic constants by VASP's rev-vdW-DF2: in a polycrystal 3.90 km/s lengthwise and 1.86 in shear, from a bulk modulus of 68.8 GPa, a shear modulus of 22.6 GPa and a density of 6.51 g/cm³. Its acoustic impedance is 25.4 MRayl.", "The three waves' speeds in km/s are 3.67, 2.17 and 2.17 along a. Over all directions they range from 1.48 to 4.11.", "Debye temperature: 219 K, from a mean speed of 2.08 km/s, which is over the single crystal's directions and weights the slowest waves most.", "Cahill's model gives 0.51 W/(m K) at 300 K for the conductivity that its lattice would have as a glass, which is roughly the least that it could have.", "In rev-vdW-DF2 it is a metal, whose electrons carry and scatter heat, so Slack's estimate is left out."]}, "run_times": {"this_calculation": ["The learned potential PET-OMat, finite-difference Hessian to precondition DFT's relaxation, 3 runs (14 atoms): 8 to 10 s each on 4 vCPUs (Intel Xeon), summing to 27 s.", "VASP, rev-vdW-DF2 relaxation in a fixed cell for the elastic constants, 3 runs (14 atoms, 8×8×8 k-mesh, spin-polarised): from 14 min (2 steps) to 81 min (4 steps) on 16 vCPUs (AMD EPYC), summing to 2.7 h.", "Together these used 44 vCPU-hours."]}}